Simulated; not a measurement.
{"material": "Au₅Sn on ZnO(0001)", "family": "contacts to zinc oxide and gallium oxide", "design": {"semiconductor": "ZnO", "face": "(0001)", "contact": "Au5Sn"}, "name": "Au₅Sn on ZnO(0001)", "semiconductor": "ZnO", "semiconductor_face": "(0001)", "contact": "Au5Sn", "contact_structure": "relaxed from COD 1510571", "contact_space_group": "R32", "spin": "none, so any magnetic order is left out", "terminating_element": null, "segregated_element": null, "method": "Periodic cells of alternating semiconductor and contact, each with two interfaces and its own orientation of the contact, which takes the strain. The learned potential PET-MAD chose each cell's endings and arrangement. Our DFT code then relaxed all but the semiconductor's middle in r²SCAN (PAW, 480 eV). A barrier joins r²SCAN's Fermi level to the bulk's HSE06 band edges through the electrostatic potential in that middle, with spin–orbit coupling in the valence edge. It is the named face's, and the interface energy is the mean of that face's and the opposite one's. The interface energy is against the bulk semiconductor and the strained contact, whose strain energy is the learned potential's, at the chemical potentials given, which are in the middle of any range that is left free, and against the pure element for any added atoms. That with no reservoir has each cell at the potentials that favour it least, of those that the two crystals allow. A relaxation has settled once its forces are under 0.12 eV/Å and the next step promises under 0.03 eV, or once they are under 0.35 eV/Å and two steps have gained under 0.03 eV.", "check_against_measurements": {"summary": "This method failed its comparison with measurements on such contacts. Against published electron barriers of 28 contacts on ZnO and β-Ga₂O₃, it was 0.57 eV off (root mean square), and 0.28 eV too low on average. The difference between two contacts was 0.75 eV off, which is worse than the 0.25 eV of predicting none, as it makes barriers vary with the metal far more than measured ones do. Compounds and interface energies are unchecked. That comparison came before the search was made to favour stoichiometric faces, and a rerun of most of its cases was still worse than predicting none. The calculated gaps of ZnO and β-Ga₂O₃ are only 2.50 and 4.19 eV, against a measured 3.35 (as quoted in Allen's thesis, University of Canterbury, 2008) and 4.88 (as quoted by Mock et al., Physical Review B 96, 245205, 2017), so hole barriers are probably too low. So these values are this method's, and aren't known to be a real contact's.", "properties": {}}, "notes": ["on this polar face the barrier is rough, as the potential's slope in the semiconductor's middle is followed in a straight line to the face", "every interface is clean and at 0 K; the search lets the outer 3 to 4 Å of each crystal mix, which for a reactive metal can take up most or all of the contact, as that may be only 11 Å thick", "the search is short and can miss the lowest arrangement, and the barriers have no image lowering or band bending", "the k-mesh is shifted to leave out the zone's centre, so states at a band's very edge aren't sampled; a negative barrier means that the Fermi level lies in the band, and its size is rough", "VASP supplied the band edges' small steps from the k-mesh to the true extrema, and the spin–orbit shift", "in choosing the cells, any more or less O than a stoichiometric face has was priced at whichever end of the semiconductor's range of chemical potentials favours it least", "the search could add or remove outer atoms, so the element that meets the contact needn't be the one that usually ends this face"], "caution": "Some of these results are doubtful; see the notes after them.", "electron_barrier_eV": -0.01, "hole_barrier_eV": 2.5, "hse06_band_gap_eV": 2.5, "interface_energy_J_per_m2": 0.54, "interface_energy_with_no_reservoir_J_per_m2": 0.57, "values_are": "means over the cells", "cells_without_a_result": 0, "barrier_standard_error_eV": 0.16, "barrier_standard_error_is": "from the 0.27 eV by which such a contact's cells usually scatter", "chemical_potentials_against_the_elements_eV": {"Zn": -1.64, "O": -1.64, "Au": -0.02, "Sn": -0.09}, "cells": [{"contact_face": "(0001)", "contact_strains_percent": [-3.5, -3.5], "area_angstrom2": 63.6, "formula": "Au50O63Sn13Zn63", "electron_barrier_eV": -0.18, "hole_barrier_eV": 2.68, "interface_energy_J_per_m2": 0.44, "rough_electron_barrier_at_the_opposite_face_eV": 0.25, "k_mesh": [4, 4, 1], "largest_force_eV_per_angstrom": 0.073, "relaxation_settled": true, "thickest_mixed_layer_angstrom": 0.0, "contact_atoms": 63, "contact_atoms_over_3.6_angstrom_from_the_semiconductors": 46, "structure_from_the_learned_potential": {"lattice_angstrom": [[-1.619, -8.415, 0.0], [6.478, -5.61, 0.0], [1.557, -1.022, 42.835]], "species": ["Au", "Au", "Au", "Au", "Au", "Au", "Au", "Au", "Au", "Au", "Au", "Au", "Au", "Au", "Sn", "Sn", "Sn", "Sn", "O", "O", "O", "O", "O", "O", "O", "Zn", "Zn", "Zn", "Zn", "Zn", "Zn", "Zn", "O", "O", "O", "O", "O", "O", "O", "Zn", "Zn", "Zn", "Zn", "Zn", "Zn", "Zn", "O", "O", "O", "O", "O", "O", "O", "Zn", "Zn", "Zn", "Zn", "Zn", "Zn", "Zn", "O", "O", "O", "O", "O", "O", "O", "Zn", "Zn", "Zn", "Zn", "Zn", "Zn", "Zn", "O", "O", "O", "O", "O", "O", "O", "Zn", "Zn", "Zn", "Zn", "Zn", "Zn", "Zn", "O", "O", "O", "O", "O", "O", "O", "Zn", "Zn", "Zn", "Zn", "Zn", "Zn", "Zn", "O", "O", "O", "O", "O", "O", "O", "Zn", "Zn", "Zn", "Zn", "Zn", "Zn", "Zn", "O", "O", "O", "O", "O", "O", "O", "Zn", "Zn", "Zn", "Zn", "Zn", "Zn", "Zn", "O", "O", "Zn", "O", "O", "O", "O", "O", "Zn", "Zn", "Zn", "Zn", "Zn", "Zn", "Au", "Au", "Au", "Au", "Au", "Au", "Sn", "Sn", "Sn", "Au", "Au", "Au", "Au", "Au", "Au", "Au", "Au", "Au", "Au", "Au", "Au", "Sn", "Sn", "Sn", "Au", "Au", "Au", "Au", "Au", "Au", "Au", "Au", "Au", "Au", "Au", "Au", "Au", "Au", "Au", "Sn", "Sn", "Sn", "Au", "Au", "Au"], "cartesian_positions_angstrom": [[5.603, -7.438, -16.331], [4.499, -13.003, -16.454], [5.05, -10.229, -16.168], [2.354, -11.124, -16.23], [1.302, -3.626, -16.265], [2.871, -8.328, -16.312], [0.768, -6.442, -16.218], [3.429, -5.523, -16.257], [0.167, -9.236, -15.958], [5.144, -5.964, -13.997], [-0.725, -7.069, -13.886], [4.175, -8.71, -13.82], [0.229, -4.448, -13.708], [2.453, -2.62, -13.724], [3.511, -11.292, -13.042], [1.537, -8.406, -13.023], [2.707, -5.45, -12.969], [0.02, -1.974, -12.207], [3.277, -11.232, -10.875], [3.151, -5.517, -10.821], [1.679, -8.437, -10.821], [5.037, -8.3, -10.726], [1.435, -2.702, -10.668], [0.012, -0.216, -10.76], [-0.021, -5.672, -10.665], [3.157, -3.605, -10.224], [3.388, -9.322, -10.248], [4.893, -12.296, -10.241], [1.576, -6.555, -10.111], [4.737, -6.438, -10.048], [0.097, -9.276, -9.967], [-0.015, -3.912, -9.964], [3.224, -3.702, -8.245], [3.274, -9.348, -8.262], [4.834, -12.202, -8.227], [1.637, -6.557, -8.143], [4.816, -6.517, -8.11], [0.035, -9.325, -8.045], [-0.004, -3.764, -8.028], [3.25, -11.218, -7.582], [-0.033, -5.68, -7.512], [6.461, -5.61, -7.484], [3.204, -5.544, -7.502], [4.845, -8.402, -7.498], [1.626, -2.808, -7.481], [1.701, -8.416, -7.485], [3.24, -11.216, -5.6], [1.639, -8.414, -5.528], [-0.009, -5.626, -5.541], [4.852, -8.412, -5.534], [3.232, -5.591, -5.542], [1.624, -2.803, -5.519], [-0.008, -0.001, -5.524], [3.252, -3.725, -4.896], [0.004, -9.342, -4.902], [4.843, -12.152, -4.9], [3.247, -9.366, -4.895], [1.618, -6.54, -4.898], [-0.002, -3.75, -4.909], [4.844, -6.544, -4.899], [3.239, -3.74, -2.929], [0.0, -9.35, -2.929], [4.858, -12.154, -2.929], [3.239, -9.35, -2.929], [1.619, -6.545, -2.929], [0.0, -3.74, -2.929], [4.858, -6.545, -2.929], [3.239, -11.219, -2.296], [1.619, -8.415, -2.296], [0.0, -5.61, -2.296], [4.858, -8.415, -2.296], [3.239, -5.61, -2.296], [1.619, -2.805, -2.296], [0.0, 0.0, -2.296], [3.239, -11.219, -0.316], [1.619, -8.415, -0.316], [0.0, -5.61, -0.316], [4.858, -8.415, -0.316], [3.239, -5.61, -0.316], [1.619, -2.805, -0.316], [0.0, 0.0, -0.316], [3.239, -3.74, 0.316], [0.0, -9.35, 0.316], [4.858, -12.154, 0.316], [3.239, -9.35, 0.316], [1.619, -6.545, 0.316], [0.0, -3.74, 0.316], [4.858, -6.545, 0.316], [3.239, -3.74, 2.296], [0.0, -9.35, 2.296], [4.858, -12.154, 2.296], [3.239, -9.35, 2.296], [1.619, -6.545, 2.296], [0.0, -3.74, 2.296], [4.858, -6.545, 2.296], [3.239, -11.219, 2.929], [1.619, -8.415, 2.929], [0.0, -5.61, 2.929], [4.858, -8.415, 2.929], [3.239, -5.61, 2.929], [1.619, -2.805, 2.929], [0.0, 0.0, 2.929], [3.246, -11.223, 4.922], [1.615, -8.42, 4.921], [-0.001, -5.611, 4.916], [4.856, -8.412, 4.924], [3.237, -5.61, 4.915], [1.62, -2.799, 4.916], [0.004, 0.002, 4.914], [3.236, -3.739, 5.515], [-0.007, -9.35, 5.536], [4.864, -12.16, 5.532], [3.234, -9.353, 5.516], [1.618, -6.548, 5.517], [0.005, -3.742, 5.514], [4.862, -6.535, 5.514], [3.232, -3.739, 7.51], [0.014, -3.745, 7.51], [1.619, -6.549, 7.511], [-0.018, -9.351, 7.536], [4.865, -6.522, 7.51], [4.876, -12.166, 7.534], [3.231, -9.356, 7.526], [1.602, -8.412, 8.101], [3.243, -11.243, 8.081], [4.869, -8.402, 8.037], [0.012, -5.608, 8.125], [1.624, -2.806, 8.13], [3.232, -5.61, 8.104], [4.853, -14.026, 8.169], [1.612, -8.427, 10.116], [3.25, -11.247, 10.088], [3.256, -9.366, 10.535], [4.854, -8.398, 10.036], [0.028, -5.592, 10.128], [1.624, -2.807, 10.133], [3.221, -5.603, 10.094], [-0.021, -0.002, 10.192], [-0.001, -9.352, 10.81], [4.89, -12.138, 10.78], [1.636, -6.558, 10.798], [4.82, -6.563, 10.777], [-0.02, -3.716, 10.722], [3.244, -3.744, 10.764], [0.057, -9.993, 13.321], [4.754, -11.242, 13.221], [3.472, -6.57, 13.076], [3.637, -3.682, 13.318], [0.673, -7.237, 13.174], [-0.869, -2.872, 13.086], [2.769, -9.25, 13.657], [-2.121, -8.327, 13.732], [1.118, -4.617, 13.75], [4.435, -9.502, 15.993], [2.257, -7.625, 16.032], [1.716, -10.448, 16.087], [-0.426, -8.556, 16.103], [3.872, -12.289, 16.109], [2.812, -4.826, 16.134], [4.943, -6.709, 16.101], [0.633, -2.936, 16.074], [0.102, -5.767, 16.154], [2.79, -9.229, 18.78], [-2.066, -8.292, 18.787], [1.176, -4.555, 18.856], [-1.529, -5.488, 18.682], [0.097, -10.169, 18.663], [3.326, -6.424, 18.678], [0.636, -7.36, 18.691], [2.25, -12.032, 18.751], [-0.992, -2.688, 18.624], [-0.451, -8.516, 21.3], [2.782, -4.773, 21.424], [4.397, -9.447, 21.305], [2.249, -7.577, 21.33], [3.861, -12.248, 21.337], [0.63, -2.902, 21.29], [0.075, -5.706, 21.374], [1.708, -10.381, 21.388], [4.929, -6.641, 21.303], [-1.593, -5.497, 23.982], [0.028, -10.172, 23.904], [3.274, -6.437, 24.014], [0.578, -7.362, 23.83], [2.185, -12.029, 23.969], [-1.06, -2.699, 23.767], [2.711, -9.242, 24.138], [-2.138, -8.299, 23.903], [1.099, -4.559, 24.053]]}, "structure_relaxed_in_r2scan": {"lattice_angstrom": [[-1.619, -8.415, 0.0], [6.478, -5.61, 0.0], [1.652, -1.149, 42.931]], "species": ["Au", "Au", "Au", "Au", "Au", "Au", "Au", "Au", "Au", "Au", "Au", "Au", "Au", "Au", "Sn", "Sn", "Sn", "Sn", "O", "O", "O", "O", "O", "O", "O", "Zn", "Zn", "Zn", "Zn", "Zn", "Zn", "Zn", "O", "O", "O", "O", "O", "O", "O", "Zn", "Zn", "Zn", "Zn", "Zn", "Zn", "Zn", "O", "O", "O", "O", "O", "O", "O", "Zn", "Zn", "Zn", "Zn", "Zn", "Zn", "Zn", "O", "O", "O", "O", "O", "O", "O", "Zn", "Zn", "Zn", "Zn", "Zn", "Zn", "Zn", "O", "O", "O", "O", "O", "O", "O", "Zn", "Zn", "Zn", "Zn", "Zn", "Zn", "Zn", "O", "O", "O", "O", "O", "O", "O", "Zn", "Zn", "Zn", "Zn", "Zn", "Zn", "Zn", "O", "O", "O", "O", "O", "O", "O", "Zn", "Zn", "Zn", "Zn", "Zn", "Zn", "Zn", "O", "O", "O", "O", "O", "O", "O", "Zn", "Zn", "Zn", "Zn", "Zn", "Zn", "Zn", "O", "O", "Zn", "O", "O", "O", "O", "O", "Zn", "Zn", "Zn", "Zn", "Zn", "Zn", "Au", "Au", "Au", "Au", "Au", "Au", "Sn", "Sn", "Sn", "Au", "Au", "Au", "Au", "Au", "Au", "Au", "Au", "Au", "Au", "Au", "Au", "Sn", "Sn", "Sn", "Au", "Au", "Au", "Au", "Au", "Au", "Au", "Au", "Au", "Au", "Au", "Au", "Au", "Au", "Au", "Sn", "Sn", "Sn", "Au", "Au", "Au"], "cartesian_positions_angstrom": [[5.623, -7.391, -16.264], [4.539, -12.991, -16.491], [5.07, -10.198, -16.176], [2.39, -11.095, -16.274], [1.343, -3.576, -16.29], [2.901, -8.306, -16.311], [0.81, -6.381, -16.224], [3.47, -5.504, -16.338], [0.193, -9.192, -15.905], [5.108, -5.84, -13.971], [-0.646, -7.094, -13.915], [4.208, -8.808, -13.787], [0.283, -4.425, -13.703], [2.445, -2.588, -13.745], [3.482, -11.389, -13.079], [1.599, -8.424, -12.958], [2.651, -5.576, -12.938], [-0.026, -1.972, -12.215], [3.27, -11.265, -10.888], [3.135, -5.539, -10.8], [1.678, -8.468, -10.768], [5.02, -8.31, -10.681], [1.428, -2.719, -10.658], [-0.006, -0.219, -10.721], [-0.029, -5.688, -10.574], [3.146, -3.614, -10.246], [3.397, -9.363, -10.256], [4.877, -12.312, -10.24], [1.572, -6.58, -10.082], [4.724, -6.447, -10.031], [0.074, -9.303, -9.961], [-0.016, -3.906, -9.958], [3.218, -3.712, -8.246], [3.271, -9.367, -8.251], [4.822, -12.213, -8.202], [1.638, -6.571, -8.108], [4.808, -6.527, -8.085], [0.029, -9.334, -8.028], [-0.007, -3.771, -8.004], [3.24, -11.232, -7.586], [-0.041, -5.689, -7.529], [6.458, -5.621, -7.485], [3.201, -5.545, -7.501], [4.839, -8.414, -7.506], [1.625, -2.817, -7.487], [1.7, -8.435, -7.489], [3.236, -11.223, -5.589], [1.639, -8.423, -5.519], [-0.012, -5.634, -5.537], [4.849, -8.418, -5.526], [3.229, -5.593, -5.529], [1.624, -2.809, -5.512], [-0.01, -0.008, -5.512], [3.249, -3.728, -4.902], [0.003, -9.347, -4.911], [4.842, -12.157, -4.91], [3.247, -9.372, -4.902], [1.615, -6.546, -4.91], [-0.003, -3.757, -4.923], [4.842, -6.549, -4.908], [3.239, -3.74, -2.929], [0.0, -9.35, -2.929], [4.858, -12.154, -2.929], [3.239, -9.35, -2.929], [1.619, -6.545, -2.929], [0.0, -3.74, -2.929], [4.858, -6.545, -2.929], [3.239, -11.219, -2.296], [1.619, -8.415, -2.296], [0.0, -5.61, -2.296], [4.858, -8.415, -2.296], [3.239, -5.61, -2.296], [1.619, -2.805, -2.296], [0.0, 0.0, -2.296], [3.239, -11.219, -0.316], [1.619, -8.415, -0.316], [0.0, -5.61, -0.316], [4.858, -8.415, -0.316], [3.239, -5.61, -0.316], [1.619, -2.805, -0.316], [0.0, 0.0, -0.316], [3.239, -3.74, 0.316], [0.0, -9.35, 0.316], [4.858, -12.154, 0.316], [3.239, -9.35, 0.316], [1.619, -6.545, 0.316], [0.0, -3.74, 0.316], [4.858, -6.545, 0.316], [3.239, -3.74, 2.296], [0.0, -9.35, 2.296], [4.858, -12.154, 2.296], [3.239, -9.35, 2.296], [1.619, -6.545, 2.296], [0.0, -3.74, 2.296], [4.858, -6.545, 2.296], [3.239, -11.219, 2.929], [1.619, -8.415, 2.929], [0.0, -5.61, 2.929], [4.858, -8.415, 2.929], [3.239, -5.61, 2.929], [1.619, -2.805, 2.929], [0.0, 0.0, 2.929], [3.248, -11.228, 4.908], [1.616, -8.421, 4.907], [0.001, -5.613, 4.905], [4.86, -8.414, 4.91], [3.238, -5.611, 4.904], [1.623, -2.801, 4.904], [0.007, 0.001, 4.904], [3.238, -3.74, 5.523], [-0.004, -9.351, 5.544], [4.867, -12.16, 5.542], [3.237, -9.356, 5.517], [1.62, -6.549, 5.524], [0.009, -3.743, 5.52], [4.864, -6.537, 5.519], [3.239, -3.739, 7.5], [0.02, -3.745, 7.497], [1.624, -6.554, 7.5], [-0.011, -9.353, 7.526], [4.871, -6.528, 7.497], [4.881, -12.166, 7.525], [3.237, -9.363, 7.498], [1.618, -8.419, 8.12], [3.248, -11.239, 8.111], [4.868, -8.411, 8.057], [0.02, -5.606, 8.144], [1.628, -2.809, 8.15], [3.239, -5.612, 8.115], [4.857, -14.029, 8.179], [1.641, -8.442, 10.103], [3.264, -11.254, 10.095], [3.275, -9.382, 10.628], [4.854, -8.416, 10.027], [0.048, -5.585, 10.122], [1.636, -2.81, 10.132], [3.244, -5.603, 10.082], [-0.009, -0.012, 10.18], [0.023, -9.345, 10.805], [4.916, -12.152, 10.784], [1.664, -6.562, 10.813], [4.835, -6.584, 10.794], [-0.012, -3.713, 10.763], [3.255, -3.75, 10.782], [0.082, -10.002, 13.298], [4.704, -11.158, 13.158], [3.402, -6.566, 13.021], [3.619, -3.707, 13.344], [0.564, -7.238, 13.083], [-0.872, -2.778, 13.049], [2.745, -9.223, 13.608], [-2.138, -8.285, 13.684], [1.055, -4.609, 13.695], [4.374, -9.522, 15.958], [2.201, -7.643, 15.928], [1.664, -10.47, 16.052], [-0.494, -8.569, 16.098], [3.797, -12.315, 16.091], [2.75, -4.842, 16.127], [4.907, -6.739, 16.014], [0.579, -2.967, 16.015], [0.043, -5.805, 16.06], [2.712, -9.158, 18.929], [-2.154, -8.24, 18.895], [1.103, -4.506, 18.977], [-1.593, -5.435, 18.538], [0.054, -10.128, 18.526], [3.266, -6.389, 18.485], [0.569, -7.285, 18.763], [2.187, -11.973, 18.94], [-1.038, -2.631, 18.628], [-0.369, -8.586, 21.289], [2.852, -4.844, 21.486], [4.492, -9.515, 21.276], [2.323, -7.655, 21.478], [3.929, -12.325, 21.435], [0.699, -2.969, 21.396], [0.155, -5.78, 21.475], [1.787, -10.437, 21.507], [5.002, -6.713, 21.368], [-1.595, -5.426, 23.992], [0.001, -10.134, 23.942], [3.295, -6.395, 24.094], [0.609, -7.317, 23.896], [2.199, -11.985, 24.005], [-1.06, -2.679, 23.807], [2.716, -9.212, 24.306], [-2.097, -8.223, 24.001], [1.133, -4.509, 24.232]]}}, {"contact_face": "(0001)", "contact_strains_percent": [-3.5, -3.5], "area_angstrom2": 63.6, "formula": "Au49O63Sn14Zn63", "electron_barrier_eV": -0.13, "hole_barrier_eV": 2.63, "interface_energy_J_per_m2": 0.55, "rough_electron_barrier_at_the_opposite_face_eV": 0.15, "k_mesh": [4, 4, 1], "largest_force_eV_per_angstrom": 0.065, "relaxation_settled": true, "thickest_mixed_layer_angstrom": 0.0, "contact_atoms": 63, "contact_atoms_over_3.6_angstrom_from_the_semiconductors": 45, "structure_from_the_learned_potential": {"lattice_angstrom": [[-1.619, 8.415, 0.0], [-6.478, -5.61, 0.0], [-2.259, -3.205, 43.087]], "species": ["Au", "Au", "Au", "Au", "Au", "Au", "Au", "Au", "Au", "Au", "Au", "Au", "Au", "Au", "Sn", "Sn", "Sn", "Sn", "O", "O", "O", "O", "O", "O", "O", "Zn", "Zn", "Zn", "Zn", "Zn", "Zn", "Zn", "O", "O", "O", "O", "O", "O", "O", "Zn", "Zn", "Zn", "Zn", "Zn", "Zn", "Zn", "O", "O", "O", "O", "O", "O", "O", "Zn", "Zn", "Zn", "Zn", "Zn", "Zn", "Zn", "O", "O", "O", "O", "O", "O", "O", "Zn", "Zn", "Zn", "Zn", "Zn", "Zn", "Zn", "O", "O", "O", "O", "O", "O", "O", "Zn", "Zn", "Zn", "Zn", "Zn", "Zn", "Zn", "O", "O", "O", "O", "O", "O", "O", "Zn", "Zn", "Zn", "Zn", "Zn", "Zn", "Zn", "O", "O", "O", "O", "O", "O", "O", "Zn", "Zn", "Zn", "Zn", "Zn", "Zn", "Zn", "Zn", "O", "O", "O", "O", "O", "O", "O", "Zn", "Zn", "Zn", "Zn", "Zn", "Zn", "Zn", "Zn", "Zn", "O", "O", "O", "O", "O", "O", "O", "Zn", "Zn", "Zn", "Zn", "Sn", "Au", "Au", "Au", "Au", "Au", "Sn", "Sn", "Sn", "Au", "Au", "Au", "Au", "Au", "Au", "Au", "Au", "Au", "Au", "Au", "Au", "Sn", "Sn", "Sn", "Au", "Au", "Au", "Au", "Au", "Au", "Au", "Au", "Au", "Au", "Au", "Au", "Au", "Au", "Au", "Sn", "Sn", "Sn", "Au", "Au", "Au"], "cartesian_positions_angstrom": [[-2.009, 1.703, -16.235], [-3.644, -2.965, -16.236], [-5.792, -4.841, -16.095], [-6.92, 0.765, -16.281], [-1.523, -1.101, -16.445], [-4.715, 2.663, -16.47], [-4.213, -0.151, -16.053], [-2.577, 4.531, -16.148], [-6.337, -2.011, -16.349], [-5.686, 1.802, -13.96], [-6.84, -3.265, -13.816], [-2.129, 7.828, -13.834], [-3.112, 2.92, -13.858], [-4.341, -2.013, -13.638], [-3.03, 0.303, -13.038], [-6.684, -0.529, -12.967], [-3.375, 5.518, -13.023], [-6.53, 3.784, -12.201], [-3.215, 0.051, -10.877], [-6.456, -0.114, -10.823], [-3.24, 5.676, -10.825], [-7.906, 2.903, -10.728], [-4.855, -3.013, -10.676], [-5.038, 2.922, -10.738], [-1.683, 2.821, -10.663], [-4.783, -1.064, -10.252], [-1.515, -0.822, -10.243], [-3.341, 1.972, -10.23], [-1.66, 4.644, -10.113], [-6.452, 1.708, -10.036], [-6.626, -3.662, -9.976], [-4.749, 4.729, -9.955], [-4.833, -0.964, -8.262], [-1.599, -0.905, -8.258], [-3.291, 1.874, -8.218], [-1.623, 4.699, -8.144], [-6.476, 1.822, -8.101], [-6.501, -3.728, -8.035], [-4.82, 4.696, -8.035], [-1.694, 2.813, -7.514], [-3.236, 0.006, -7.584], [-6.436, -0.065, -7.505], [-4.861, -2.791, -7.485], [-1.616, 8.403, -7.496], [-4.866, 2.792, -7.48], [-3.197, 5.682, -7.48], [-4.856, -2.796, -5.523], [-6.465, -0.013, -5.544], [-3.237, 0.002, -5.602], [-4.863, 2.801, -5.521], [-0.003, -0.002, -5.533], [-1.638, 2.807, -5.542], [-3.23, 5.629, -5.524], [-6.486, -3.733, -4.908], [-1.616, 4.673, -4.898], [-4.84, -0.929, -4.895], [-6.485, 1.858, -4.899], [-1.631, -0.916, -4.894], [-3.244, 1.857, -4.9], [-4.852, 4.677, -4.902], [-6.478, -3.74, -2.929], [-1.619, 4.675, -2.929], [-4.858, -0.935, -2.929], [-6.478, 1.87, -2.929], [-1.619, -0.935, -2.929], [-3.239, 1.87, -2.929], [-4.858, 4.675, -2.929], [-4.858, -2.805, -2.296], [-6.478, 0.0, -2.296], [-3.239, 0.0, -2.296], [-4.858, 2.805, -2.296], [0.0, 0.0, -2.296], [-1.619, 2.805, -2.296], [-3.239, 5.61, -2.296], [-4.858, -2.805, -0.316], [-6.478, 0.0, -0.316], [-3.239, 0.0, -0.316], [-4.858, 2.805, -0.316], [0.0, 0.0, -0.316], [-1.619, 2.805, -0.316], [-3.239, 5.61, -0.316], [-6.478, -3.74, 0.316], [-1.619, 4.675, 0.316], [-4.858, -0.935, 0.316], [-6.478, 1.87, 0.316], [-1.619, -0.935, 0.316], [-3.239, 1.87, 0.316], [-4.858, 4.675, 0.316], [-6.478, -3.74, 2.296], [-1.619, 4.675, 2.296], [-4.858, -0.935, 2.296], [-6.478, 1.87, 2.296], [-1.619, -0.935, 2.296], [-3.239, 1.87, 2.296], [-4.858, 4.675, 2.296], [-4.858, -2.805, 2.929], [-6.478, 0.0, 2.929], [-3.239, 0.0, 2.929], [-4.858, 2.805, 2.929], [0.0, 0.0, 2.929], [-1.619, 2.805, 2.929], [-3.239, 5.61, 2.929], [-4.847, -2.81, 4.916], [-6.473, -0.005, 4.921], [-3.243, -0.003, 4.918], [-4.851, 2.815, 4.914], [0.001, -0.008, 4.921], [-1.617, 2.804, 4.919], [-3.25, 5.608, 4.916], [-6.468, -3.741, 5.506], [-1.629, 4.68, 5.508], [-4.856, -0.948, 5.527], [-6.463, 1.87, 5.508], [-1.626, -0.942, 5.52], [-3.243, 1.867, 5.512], [-4.857, 4.672, 5.555], [-3.252, 0.0, 8.112], [-4.855, 4.669, 7.561], [-6.459, -3.741, 7.501], [-6.442, 1.874, 7.504], [-1.641, 4.69, 7.504], [-1.632, -0.94, 7.521], [-4.858, -0.962, 7.528], [-3.24, 1.862, 7.507], [-3.244, 5.617, 8.153], [-6.481, -0.003, 8.06], [-1.614, 2.805, 8.045], [-4.859, -2.821, 8.164], [-8.085, 2.792, 8.044], [-4.835, 2.797, 8.159], [-1.624, -0.878, 10.722], [-4.912, -0.94, 10.733], [-3.146, 1.87, 10.798], [-3.25, 5.651, 10.182], [-6.507, 0.007, 10.055], [-1.58, 2.813, 10.026], [-4.88, -2.837, 10.193], [-8.07, 2.761, 10.031], [-4.794, 2.785, 10.176], [-3.292, -0.001, 10.12], [-1.618, 4.666, 10.709], [-4.851, 4.664, 10.83], [-6.514, -3.813, 10.712], [-6.45, 1.858, 10.71], [-3.367, -1.113, 13.654], [-6.982, 2.592, 13.177], [-4.927, 4.6, 13.42], [-1.559, 0.794, 12.83], [-6.001, -0.378, 13.084], [-2.244, 3.553, 13.025], [-4.353, 1.897, 13.854], [-6.048, -3.08, 13.85], [-2.082, 6.113, 13.919], [-4.63, -1.36, 16.265], [-1.934, -2.296, 16.335], [-2.442, 0.516, 15.997], [-4.063, -4.165, 16.28], [-5.128, 1.45, 16.459], [-6.228, -6.018, 16.195], [-7.285, -0.408, 16.297], [-2.979, 3.328, 16.163], [-6.801, -3.262, 16.446], [-3.647, 1.895, 19.05], [-5.255, -2.77, 19.031], [-2.038, 6.583, 19.014], [-6.361, 2.841, 18.833], [-1.506, 3.76, 18.823], [-3.098, -0.881, 18.76], [-0.953, 0.967, 18.961], [-4.182, 4.704, 18.91], [-5.82, 0.025, 18.936], [-2.487, 0.734, 21.586], [-4.111, -3.943, 21.526], [-7.348, -0.204, 21.521], [-6.269, -5.818, 21.53], [-3.023, 3.532, 21.492], [-4.637, -1.142, 21.483], [-6.795, -3.005, 21.597], [-1.947, -2.062, 21.553], [-5.187, 1.672, 21.574], [-6.421, 2.929, 24.078], [-1.558, 3.866, 24.04], [-3.178, -0.814, 24.091], [-1.005, 1.07, 24.131], [-4.249, 4.817, 24.015], [-5.853, 0.133, 24.022], [-3.713, 2.006, 24.339], [-5.338, -2.673, 24.41], [-2.097, 6.664, 24.364]]}, "structure_relaxed_in_r2scan": {"lattice_angstrom": [[-1.619, 8.415, 0.0], [-6.478, -5.61, 0.0], [-2.416, -3.124, 43.25]], "species": ["Au", "Au", "Au", "Au", "Au", "Au", "Au", "Au", "Au", "Au", "Au", "Au", "Au", "Au", "Sn", "Sn", "Sn", "Sn", "O", "O", "O", "O", "O", "O", "O", "Zn", "Zn", "Zn", "Zn", "Zn", "Zn", "Zn", "O", "O", "O", "O", "O", "O", "O", "Zn", "Zn", "Zn", "Zn", "Zn", "Zn", "Zn", "O", "O", "O", "O", "O", "O", "O", "Zn", "Zn", "Zn", "Zn", "Zn", "Zn", "Zn", "O", "O", "O", "O", "O", "O", "O", "Zn", "Zn", "Zn", "Zn", "Zn", "Zn", "Zn", "O", "O", "O", "O", "O", "O", "O", "Zn", "Zn", "Zn", "Zn", "Zn", "Zn", "Zn", "O", "O", "O", "O", "O", "O", "O", "Zn", "Zn", "Zn", "Zn", "Zn", "Zn", "Zn", "O", "O", "O", "O", "O", "O", "O", "Zn", "Zn", "Zn", "Zn", "Zn", "Zn", "Zn", "Zn", "O", "O", "O", "O", "O", "O", "O", "Zn", "Zn", "Zn", "Zn", "Zn", "Zn", "Zn", "Zn", "Zn", "O", "O", "O", "O", "O", "O", "O", "Zn", "Zn", "Zn", "Zn", "Sn", "Au", "Au", "Au", "Au", "Au", "Sn", "Sn", "Sn", "Au", "Au", "Au", "Au", "Au", "Au", "Au", "Au", "Au", "Au", "Au", "Au", "Sn", "Sn", "Sn", "Au", "Au", "Au", "Au", "Au", "Au", "Au", "Au", "Au", "Au", "Au", "Au", "Au", "Au", "Au", "Sn", "Sn", "Sn", "Au", "Au", "Au"], "cartesian_positions_angstrom": [[-2.031, 1.661, -16.231], [-3.685, -3.03, -16.16], [-5.811, -4.9, -16.077], [-6.959, 0.704, -16.245], [-1.555, -1.169, -16.511], [-4.742, 2.567, -16.589], [-4.232, -0.216, -16.034], [-2.632, 4.48, -16.144], [-6.375, -2.087, -16.506], [-5.722, 1.829, -14.002], [-6.809, -3.233, -13.894], [-2.173, 7.792, -13.85], [-3.114, 2.922, -13.871], [-4.353, -1.963, -13.596], [-3.028, 0.325, -13.042], [-6.705, -0.486, -12.96], [-3.391, 5.503, -12.98], [-6.557, 3.771, -12.194], [-3.21, 0.059, -10.874], [-6.454, -0.101, -10.821], [-3.237, 5.679, -10.789], [-7.912, 2.904, -10.701], [-4.861, -3.01, -10.638], [-5.031, 2.924, -10.711], [-1.678, 2.824, -10.607], [-4.774, -1.064, -10.278], [-1.518, -0.814, -10.241], [-3.344, 1.979, -10.236], [-1.651, 4.653, -10.098], [-6.445, 1.716, -10.028], [-6.618, -3.662, -9.951], [-4.758, 4.729, -9.945], [-4.833, -0.959, -8.265], [-1.601, -0.902, -8.245], [-3.294, 1.876, -8.204], [-1.62, 4.704, -8.123], [-6.478, 1.824, -8.087], [-6.498, -3.728, -8.003], [-4.818, 4.697, -8.017], [-1.697, 2.814, -7.521], [-3.238, 0.009, -7.592], [-6.428, -0.064, -7.507], [-4.856, -2.782, -7.492], [-1.617, 8.402, -7.496], [-4.867, 2.795, -7.482], [-3.197, 5.687, -7.48], [-4.854, -2.795, -5.517], [-6.462, -0.016, -5.536], [-3.237, 0.001, -5.596], [-4.864, 2.801, -5.512], [-0.002, -0.004, -5.522], [-1.64, 2.808, -5.535], [-3.228, 5.631, -5.515], [-6.486, -3.731, -4.919], [-1.614, 4.674, -4.905], [-4.837, -0.929, -4.9], [-6.484, 1.857, -4.905], [-1.631, -0.914, -4.899], [-3.244, 1.857, -4.907], [-4.85, 4.678, -4.909], [-6.478, -3.74, -2.929], [-1.619, 4.675, -2.929], [-4.858, -0.935, -2.929], [-6.478, 1.87, -2.929], [-1.619, -0.935, -2.929], [-3.239, 1.87, -2.929], [-4.858, 4.675, -2.929], [-4.858, -2.805, -2.296], [-6.478, 0.0, -2.296], [-3.239, 0.0, -2.296], [-4.858, 2.805, -2.296], [0.0, 0.0, -2.296], [-1.619, 2.805, -2.296], [-3.239, 5.61, -2.296], [-4.858, -2.805, -0.316], [-6.478, 0.0, -0.316], [-3.239, 0.0, -0.316], [-4.858, 2.805, -0.316], [0.0, 0.0, -0.316], [-1.619, 2.805, -0.316], [-3.239, 5.61, -0.316], [-6.478, -3.74, 0.316], [-1.619, 4.675, 0.316], [-4.858, -0.935, 0.316], [-6.478, 1.87, 0.316], [-1.619, -0.935, 0.316], [-3.239, 1.87, 0.316], [-4.858, 4.675, 0.316], [-6.478, -3.74, 2.296], [-1.619, 4.675, 2.296], [-4.858, -0.935, 2.296], [-6.478, 1.87, 2.296], [-1.619, -0.935, 2.296], [-3.239, 1.87, 2.296], [-4.858, 4.675, 2.296], [-4.858, -2.805, 2.929], [-6.478, 0.0, 2.929], [-3.239, 0.0, 2.929], [-4.858, 2.805, 2.929], [0.0, 0.0, 2.929], [-1.619, 2.805, 2.929], [-3.239, 5.61, 2.929], [-4.849, -2.809, 4.902], [-6.479, 0.001, 4.907], [-3.25, 0.002, 4.903], [-4.859, 2.822, 4.901], [-0.003, -0.005, 4.908], [-1.621, 2.81, 4.906], [-3.257, 5.611, 4.905], [-6.471, -3.736, 5.506], [-1.634, 4.688, 5.512], [-4.862, -0.945, 5.527], [-6.466, 1.876, 5.517], [-1.632, -0.935, 5.518], [-3.249, 1.874, 5.511], [-4.863, 4.677, 5.568], [-3.271, 0.014, 8.112], [-4.87, 4.678, 7.556], [-6.469, -3.73, 7.48], [-6.444, 1.884, 7.495], [-1.654, 4.707, 7.49], [-1.645, -0.925, 7.496], [-4.874, -0.96, 7.505], [-3.255, 1.878, 7.484], [-3.258, 5.638, 8.164], [-6.488, 0.005, 8.075], [-1.625, 2.816, 8.046], [-4.876, -2.811, 8.187], [-8.095, 2.802, 8.049], [-4.84, 2.808, 8.188], [-1.646, -0.84, 10.732], [-4.924, -0.921, 10.777], [-3.138, 1.884, 10.826], [-3.264, 5.679, 10.166], [-6.514, 0.017, 10.053], [-1.596, 2.837, 10.006], [-4.908, -2.828, 10.193], [-8.071, 2.772, 10.012], [-4.799, 2.804, 10.192], [-3.328, 0.031, 10.081], [-1.635, 4.687, 10.695], [-4.862, 4.69, 10.841], [-6.542, -3.804, 10.724], [-6.462, 1.868, 10.708], [-3.392, -1.138, 13.33], [-6.863, 2.477, 13.204], [-4.87, 4.571, 13.411], [-1.487, 0.796, 12.789], [-6.077, -0.419, 13.141], [-2.126, 3.588, 13.013], [-4.197, 1.878, 13.893], [-5.972, -3.179, 13.882], [-2.197, 6.165, 13.909], [-4.535, -1.541, 16.01], [-1.85, -2.478, 16.442], [-2.391, 0.382, 15.784], [-4.014, -4.312, 16.208], [-5.096, 1.29, 16.521], [-6.203, -6.179, 16.161], [-7.169, -0.574, 16.11], [-2.927, 3.192, 16.106], [-6.778, -3.439, 16.492], [-3.726, 2.039, 19.226], [-5.22, -2.608, 19.055], [-2.067, 6.817, 19.154], [-6.388, 2.982, 18.706], [-1.519, 3.914, 18.63], [-3.093, -0.663, 18.432], [-0.977, 1.202, 19.249], [-4.149, 4.894, 19.123], [-5.842, 0.148, 19.105], [-2.501, 0.703, 21.685], [-4.118, -3.992, 21.533], [-7.344, -0.255, 21.556], [-6.287, -5.865, 21.713], [-3.029, 3.491, 21.63], [-4.635, -1.188, 21.545], [-6.77, -3.039, 21.788], [-1.937, -2.097, 21.704], [-5.187, 1.639, 21.782], [-6.438, 2.892, 24.21], [-1.575, 3.861, 24.122], [-3.208, -0.845, 24.128], [-1.013, 1.048, 24.231], [-4.275, 4.77, 24.08], [-5.88, 0.082, 24.101], [-3.719, 1.967, 24.585], [-5.348, -2.71, 24.633], [-2.138, 6.638, 24.62]]}}, {"contact_face": "(01-12)", "contact_strains_percent": [-1.3, -5.2], "area_angstrom2": 54.5, "formula": "Au40O54Sn9Zn54", "electron_barrier_eV": 0.29, "hole_barrier_eV": 2.21, "interface_energy_J_per_m2": 0.64, "rough_electron_barrier_at_the_opposite_face_eV": 0.17, "k_mesh": [6, 4, 1], "largest_force_eV_per_angstrom": 0.068, "relaxation_settled": true, "thickest_mixed_layer_angstrom": 0.0, "contact_atoms": 49, "contact_atoms_over_3.6_angstrom_from_the_semiconductors": 35, "structure_from_the_learned_potential": {"lattice_angstrom": [[0.0, 5.61, 0.0], [-9.716, 0.0, 0.0], [-2.847, 0.538, 41.218]], "species": ["Au", "Au", "Au", "Au", "Au", "Au", "Au", "Au", "Au", "Au", "Sn", "Sn", "Sn", "O", "O", "O", "O", "O", "O", "Zn", "Zn", "Zn", "Zn", "Zn", "Zn", "O", "O", "O", "O", "O", "O", "Zn", "Zn", "Zn", "Zn", "Zn", "Zn", "O", "O", "O", "O", "O", "O", "Zn", "Zn", "Zn", "Zn", "Zn", "Zn", "O", "O", "O", "O", "O", "O", "Zn", "Zn", "Zn", "Zn", "Zn", "Zn", "O", "O", "O", "O", "O", "O", "Zn", "Zn", "Zn", "Zn", "Zn", "Zn", "O", "O", "O", "O", "O", "O", "Zn", "Zn", "Zn", "Zn", "Zn", "Zn", "O", "O", "O", "O", "O", "O", "Zn", "Zn", "Zn", "Zn", "Zn", "Zn", "O", "O", "O", "O", "O", "O", "Zn", "Zn", "Zn", "Zn", "Zn", "Zn", "O", "O", "O", "O", "O", "O", "Zn", "Zn", "Zn", "Zn", "Zn", "Zn", "Au", "Au", "Au", "Au", "Au", "Au", "Au", "Au", "Au", "Au", "Sn", "Sn", "Au", "Au", "Au", "Au", "Au", "Au", "Au", "Au", "Sn", "Sn", "Au", "Au", "Au", "Au", "Au", "Au", "Au", "Au", "Au", "Au", "Sn", "Sn", "Au", "Au"], "cartesian_positions_angstrom": [[-2.684, 3.822, -16.254], [-7.546, 3.87, -16.284], [-8.413, 1.134, -16.117], [-3.623, 1.225, -16.0], [-5.047, 4.528, -14.925], [-0.27, 4.06, -14.744], [-5.963, 1.981, -14.521], [-2.672, 5.408, -13.769], [-7.442, 5.359, -13.76], [-0.192, 1.003, -13.549], [-2.16, 2.776, -12.967], [-8.057, 2.86, -12.979], [-4.811, 0.852, -12.23], [-1.684, 2.863, -10.825], [-8.052, 2.852, -10.828], [-6.27, 0.034, -10.791], [-4.854, 2.566, -10.751], [-3.407, 0.032, -10.687], [-9.706, 0.06, -10.697], [-8.064, 4.793, -10.261], [-1.626, 4.784, -10.245], [-0.026, 1.911, -10.208], [-4.852, 4.422, -10.046], [-6.561, 1.857, -9.995], [-3.153, 1.869, -9.946], [-8.068, 4.691, -8.249], [-0.001, 1.922, -8.215], [-1.631, 4.688, -8.225], [-4.862, 4.611, -8.106], [-6.502, 1.862, -8.076], [-3.217, 1.867, -8.031], [-9.709, 0.025, -7.618], [-3.229, 5.565, -7.495], [-8.131, 2.856, -7.516], [-1.58, 2.856, -7.496], [-6.485, 5.574, -7.494], [-4.868, 2.761, -7.425], [-6.482, -0.004, -5.534], [-8.106, 2.817, -5.55], [-3.234, -0.007, -5.532], [-4.861, 2.797, -5.483], [0.004, 0.007, -5.615], [-1.607, 2.816, -5.534], [-8.116, 4.684, -4.904], [0.003, 1.857, -4.908], [-4.858, 4.679, -4.891], [-6.5, 1.866, -4.897], [-1.598, 4.688, -4.904], [-3.221, 1.865, -4.899], [-8.097, 4.675, -2.929], [0.0, 1.87, -2.929], [-4.858, 4.675, -2.929], [-6.478, 1.87, -2.929], [-1.619, 4.675, -2.929], [-3.239, 1.87, -2.929], [-6.478, 0.0, -2.296], [-8.097, 2.805, -2.296], [-3.239, 0.0, -2.296], [-4.858, 2.805, -2.296], [0.0, 0.0, -2.296], [-1.619, 2.805, -2.296], [-6.478, 0.0, -0.316], [-8.097, 2.805, -0.316], [-3.239, 0.0, -0.316], [-4.858, 2.805, -0.316], [0.0, 0.0, -0.316], [-1.619, 2.805, -0.316], [-8.097, 4.675, 0.316], [0.0, 1.87, 0.316], [-4.858, 4.675, 0.316], [-6.478, 1.87, 0.316], [-1.619, 4.675, 0.316], [-3.239, 1.87, 0.316], [-8.097, 4.675, 2.296], [0.0, 1.87, 2.296], [-4.858, 4.675, 2.296], [-6.478, 1.87, 2.296], [-1.619, 4.675, 2.296], [-3.239, 1.87, 2.296], [-6.478, 0.0, 2.929], [-8.097, 2.805, 2.929], [-3.239, 0.0, 2.929], [-4.858, 2.805, 2.929], [0.0, 0.0, 2.929], [-1.619, 2.805, 2.929], [-6.478, 0.003, 4.914], [-8.094, 2.804, 4.914], [-3.237, -0.0, 4.913], [-4.861, 2.804, 4.915], [-0.004, -0.002, 4.914], [-1.622, 2.808, 4.914], [-8.098, 4.674, 5.516], [-0.002, 1.87, 5.515], [-4.858, 4.674, 5.518], [-6.478, 1.869, 5.534], [-1.622, 4.674, 5.534], [-3.24, 1.868, 5.521], [-4.857, 4.674, 7.509], [-0.002, 1.871, 7.506], [-8.099, 4.675, 7.507], [-3.24, 1.866, 7.512], [-1.623, 4.676, 7.529], [-6.477, 1.87, 7.532], [-8.109, 2.81, 8.11], [-6.478, 5.597, 8.112], [-4.849, 2.811, 8.117], [-9.711, 0.006, 8.111], [-1.621, 2.795, 8.113], [-3.25, 0.002, 8.126], [-6.481, 5.588, 10.105], [-1.621, 2.791, 10.105], [-8.113, 2.812, 10.108], [-4.844, 2.814, 10.113], [-9.705, 0.01, 10.104], [-3.257, 5.608, 10.123], [-6.478, 1.864, 10.648], [-1.617, 4.672, 10.678], [-8.098, 4.673, 10.801], [-3.241, 1.867, 10.807], [-9.719, 1.869, 10.816], [-4.872, 4.67, 10.845], [-1.608, 1.843, 13.101], [-8.881, 0.453, 13.142], [-8.908, 3.278, 13.156], [-4.02, 3.275, 13.179], [-6.46, 1.861, 13.239], [-4.046, 0.448, 13.163], [-6.445, 4.648, 13.186], [-1.586, 4.662, 13.29], [-8.009, 4.68, 15.654], [-3.175, 4.67, 15.719], [-3.936, 1.803, 15.681], [-8.871, 1.824, 15.676], [-5.644, 5.401, 16.979], [-0.76, 5.396, 16.951], [-6.39, 2.559, 16.711], [-1.532, 2.587, 16.863], [-3.996, 3.348, 18.267], [-8.792, 3.384, 18.264], [-8.03, 0.58, 18.353], [-3.162, 0.548, 18.374], [-6.346, 4.154, 19.666], [-1.499, 4.157, 19.668], [-5.571, 1.346, 19.677], [-0.711, 1.365, 19.681], [-8.01, 2.133, 20.965], [-3.162, 2.112, 20.977], [-8.818, 4.934, 21.04], [-3.936, 4.919, 21.076], [-6.369, 0.128, 22.335], [-1.552, 0.154, 22.387], [-0.729, 2.908, 22.347], [-5.554, 2.865, 22.371], [-8.781, 0.897, 23.745], [-3.977, 0.89, 23.928], [-7.965, 3.658, 23.618], [-3.121, 3.646, 23.675]]}, "structure_relaxed_in_r2scan": {"lattice_angstrom": [[0.0, 5.61, 0.0], [-9.716, 0.0, 0.0], [-2.898, 0.601, 41.377]], "species": ["Au", "Au", "Au", "Au", "Au", "Au", "Au", "Au", "Au", "Au", "Sn", "Sn", "Sn", "O", "O", "O", "O", "O", "O", "Zn", "Zn", "Zn", "Zn", "Zn", "Zn", "O", "O", "O", "O", "O", "O", "Zn", "Zn", "Zn", "Zn", "Zn", "Zn", "O", "O", "O", "O", "O", "O", "Zn", "Zn", "Zn", "Zn", "Zn", "Zn", "O", "O", "O", "O", "O", "O", "Zn", "Zn", "Zn", "Zn", "Zn", "Zn", "O", "O", "O", "O", "O", "O", "Zn", "Zn", "Zn", "Zn", "Zn", "Zn", "O", "O", "O", "O", "O", "O", "Zn", "Zn", "Zn", "Zn", "Zn", "Zn", "O", "O", "O", "O", "O", "O", "Zn", "Zn", "Zn", "Zn", "Zn", "Zn", "O", "O", "O", "O", "O", "O", "Zn", "Zn", "Zn", "Zn", "Zn", "Zn", "O", "O", "O", "O", "O", "O", "Zn", "Zn", "Zn", "Zn", "Zn", "Zn", "Au", "Au", "Au", "Au", "Au", "Au", "Au", "Au", "Au", "Au", "Sn", "Sn", "Au", "Au", "Au", "Au", "Au", "Au", "Au", "Au", "Sn", "Sn", "Au", "Au", "Au", "Au", "Au", "Au", "Au", "Au", "Au", "Au", "Sn", "Sn", "Au", "Au"], "cartesian_positions_angstrom": [[-2.725, 3.898, -16.244], [-7.494, 3.921, -16.373], [-8.289, 1.152, -16.246], [-3.661, 1.264, -15.991], [-5.088, 4.581, -15.007], [-0.29, 3.993, -14.571], [-5.946, 2.021, -14.487], [-2.68, 5.418, -13.715], [-7.473, 5.383, -13.837], [-0.212, 1.09, -13.701], [-2.232, 2.758, -12.951], [-8.033, 2.857, -12.974], [-4.79, 0.855, -12.201], [-1.687, 2.849, -10.826], [-8.055, 2.846, -10.823], [-6.276, 0.031, -10.779], [-4.862, 2.568, -10.707], [-3.414, 0.028, -10.605], [-9.711, 0.05, -10.63], [-8.058, 4.793, -10.277], [-1.642, 4.778, -10.259], [-0.03, 1.909, -10.217], [-4.866, 4.422, -10.026], [-6.569, 1.849, -9.985], [-3.151, 1.873, -9.923], [-8.063, 4.684, -8.241], [-0.004, 1.923, -8.205], [-1.637, 4.677, -8.21], [-4.872, 4.606, -8.077], [-6.507, 1.857, -8.058], [-3.217, 1.868, -8.005], [-9.711, 0.019, -7.654], [-3.232, 5.561, -7.504], [-8.135, 2.855, -7.518], [-1.577, 2.855, -7.489], [-6.491, 5.572, -7.489], [-4.873, 2.755, -7.42], [-6.484, -0.01, -5.519], [-8.108, 2.814, -5.541], [-3.235, -0.013, -5.524], [-4.863, 2.79, -5.468], [0.004, 0.003, -5.621], [-1.605, 2.812, -5.517], [-8.122, 4.682, -4.911], [0.004, 1.848, -4.916], [-4.857, 4.675, -4.897], [-6.503, 1.863, -4.901], [-1.594, 4.688, -4.913], [-3.22, 1.86, -4.905], [-8.097, 4.675, -2.929], [0.0, 1.87, -2.929], [-4.858, 4.675, -2.929], [-6.478, 1.87, -2.929], [-1.619, 4.675, -2.929], [-3.239, 1.87, -2.929], [-6.478, 0.0, -2.296], [-8.097, 2.805, -2.296], [-3.239, 0.0, -2.296], [-4.858, 2.805, -2.296], [0.0, 0.0, -2.296], [-1.619, 2.805, -2.296], [-6.478, 0.0, -0.316], [-8.097, 2.805, -0.316], [-3.239, 0.0, -0.316], [-4.858, 2.805, -0.316], [0.0, 0.0, -0.316], [-1.619, 2.805, -0.316], [-8.097, 4.675, 0.316], [0.0, 1.87, 0.316], [-4.858, 4.675, 0.316], [-6.478, 1.87, 0.316], [-1.619, 4.675, 0.316], [-3.239, 1.87, 0.316], [-8.097, 4.675, 2.296], [0.0, 1.87, 2.296], [-4.858, 4.675, 2.296], [-6.478, 1.87, 2.296], [-1.619, 4.675, 2.296], [-3.239, 1.87, 2.296], [-6.478, 0.0, 2.929], [-8.097, 2.805, 2.929], [-3.239, 0.0, 2.929], [-4.858, 2.805, 2.929], [0.0, 0.0, 2.929], [-1.619, 2.805, 2.929], [-6.478, -0.001, 4.9], [-8.094, 2.798, 4.9], [-3.237, -0.006, 4.9], [-4.861, 2.798, 4.902], [-0.005, -0.007, 4.901], [-1.622, 2.803, 4.9], [-8.097, 4.67, 5.522], [-0.002, 1.866, 5.522], [-4.859, 4.67, 5.525], [-6.477, 1.865, 5.544], [-1.622, 4.669, 5.541], [-3.24, 1.864, 5.528], [-4.86, 4.67, 7.495], [-0.004, 1.868, 7.492], [-8.098, 4.67, 7.492], [-3.241, 1.862, 7.5], [-1.625, 4.667, 7.517], [-6.478, 1.863, 7.521], [-8.109, 2.806, 8.128], [-6.479, 5.59, 8.137], [-4.849, 2.808, 8.135], [-9.711, 0.001, 8.123], [-1.622, 2.788, 8.137], [-3.251, -0.003, 8.142], [-6.485, 5.578, 10.112], [-1.624, 2.778, 10.115], [-8.109, 2.802, 10.103], [-4.849, 2.804, 10.108], [-9.712, 0.001, 10.093], [-3.25, 5.598, 10.117], [-6.478, 1.854, 10.671], [-1.615, 4.662, 10.696], [-8.107, 4.664, 10.835], [-3.25, 1.854, 10.829], [-9.712, 1.856, 10.837], [-4.868, 4.662, 10.882], [-1.604, 1.852, 13.116], [-8.88, 0.464, 13.122], [-8.911, 3.291, 13.139], [-4.014, 3.285, 13.166], [-6.456, 1.872, 13.257], [-4.05, 0.454, 13.141], [-6.443, 4.656, 13.195], [-1.588, 4.672, 13.305], [-8.022, 4.712, 15.687], [-3.172, 4.676, 15.786], [-3.902, 1.8, 15.696], [-8.876, 1.828, 15.687], [-5.663, 5.484, 16.943], [-0.75, 5.412, 16.968], [-6.367, 2.635, 16.572], [-1.505, 2.605, 16.892], [-4.033, 3.321, 18.287], [-8.741, 3.301, 18.325], [-8.034, 0.521, 18.415], [-3.132, 0.51, 18.413], [-6.343, 4.062, 19.717], [-1.509, 4.031, 19.65], [-5.575, 1.262, 19.647], [-0.69, 1.255, 19.778], [-8.043, 2.108, 21.088], [-3.202, 2.045, 20.988], [-8.82, 4.877, 21.113], [-3.847, 4.86, 21.149], [-6.269, 0.134, 22.32], [-1.564, 0.247, 22.504], [-0.904, 3.026, 22.455], [-5.484, 2.877, 22.445], [-8.75, 0.968, 23.718], [-4.041, 1.022, 24.156], [-7.923, 3.719, 23.62], [-3.19, 3.8, 23.988]]}}], "notes_on_the_results": {"notes": ["at electron barriers under 0.37 eV the Fermi level is inside r²SCAN's own conduction band, whose electrons may hold the barrier up"]}, "run_times": ["structure search with the learned potential PET-MAD, 3 runs (157 to 189 atoms): 692 to 1,132 s each on 16 vCPUs (AMD EPYC).", "r²SCAN relaxation in our DFT code, 3 runs (157 to 189 atoms): 306 to 912 s each on 16 vCPUs (AMD EPYC, Intel Xeon).", "r²SCAN single point in our DFT code (189 atoms): 703 s on 60 vCPUs (Intel Xeon).", "r²SCAN single point in our DFT code (189 atoms): 264 s on 60 vCPUs (Intel Xeon).", "r²SCAN single point in our DFT code (157 atoms): 344 s on 16 vCPUs (AMD EPYC)."]}